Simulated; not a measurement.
{"formula": "Hf2ZnAl3", "space_group": "P6_3/mmc", "property": "plasma frequency and Fermi velocity", "method": {"name": "r²SCAN", "program": "Our DFT code and BoltzTraP2 26.3.1", "known_error": "In our tests on 28 metals, its plasma frequencies missed the measured ones by 13% in the median and were mostly too high, most of all in the magnets Fe and FeSn, at 1.7 and 2.6 times the measured."}, "notes": ["BoltzTraP2 interpolated the bands from 1440 irreducible k-points. The sums over the Fermi surface are at 300 K, without spin–orbit coupling. The plasma frequency is Drude's, unscreened. All electrons are taken to have one mean free path λ, which isn't calculated. Correlations that make electrons heavier are left out."], "structure": {"cell": {"a": 5.248, "c": 8.457}, "sites": [["Hf", "4f", "1/3", "2/3", 0.0683], ["Zn", "2a", 0, 0, 0], ["Al", "6h", 0.8295, 0.659, 0.25]], "relaxed_in": "r²SCAN", "starting_structure": "a calculated one from the Alexandria database"}, "values": {"plasma_frequency_eV": 2.9, "rms_fermi_velocity_1e5_m_per_s": 3.4, "resistivity_times_mean_free_path_1e-16_ohm_m2": 21.9, "lowest_plasma_frequency_eV": 2.63, "highest_plasma_frequency_eV": 3.37, "resistivity_times_mean_free_path_along_best_axis_1e-16_ohm_m2": 18.6, "resistivity_times_mean_free_path_along_worst_axis_1e-16_ohm_m2": 24.1}, "ground_state": {"method": "r²SCAN", "program": "our DFT code", "energy_above_hull_meV_per_atom": 20, "magnetic_order": "none"}, "repeats": [{"of": "a sum over the Fermi surface", "report": ["Fermi surface at 300 K, on the structure that our DFT code relaxed, by BoltzTraP2 on VASP's bands in r²SCAN without spin–orbit coupling.", "The plasma frequency is 2.68 eV in the ab plane and 3.42 along c, with a root mean square of 2.95. The root-mean-square velocity is 3.46 × 10⁵ m/s. On its own k-mesh and at 300 K, this sum has 0.47 states per eV and atom at the Fermi level.", "With one mean free path for all electrons, the resistivity times that path is 23.5 × 10⁻¹⁶ Ω m² in the ab plane and 19.0 along c, with a harmonic mean of 21.8.", "Each run chooses its own uniform k-mesh, which here has 77,500 points, so part of any difference from another run may be the mesh's."], "run_times": {"this_calculation": ["BoltzTraP2, band interpolation and Boltzmann transport, 5 runs (12 atoms): from 3 s (5 bands, 48 irreducible k-points) to 20 s (6 bands, 1,440 irreducible k-points) on 4 vCPUs (AMD EPYC), summing to 40 s.", "BoltzTraP2, band interpolation and Boltzmann transport (12 atoms, 6 bands, 3,744 irreducible k-points): 98 s on 32 vCPUs (Intel Xeon)."]}}], "notes_on_the_results": {"notes": ["The plasma frequency is 2.63 eV in the ab plane and 3.37 along c, with a root mean square of 2.90. On their own k-mesh, these sums have 0.47 states per eV and atom at the Fermi level.", "The resistivity times λ is 24.1 × 10⁻¹⁶ Ω m² in the ab plane and 18.6 along c, with a harmonic mean of 21.9.", "The remaining notes are on the crystal's structure and ground state.", "The crystal lies 20 meV per atom above another structure of this formula, one from the Materials Project in space group R-3m."]}, "run_times": {"this_property": ["Our DFT code, r²SCAN single point with band energies (12 atoms, 320 k-points, bands at 48 k-points): 21 s on 4 vCPUs (AMD EPYC).", "Our DFT code, r²SCAN single point with band energies, 8 runs (12 atoms, 320 k-points): from 9 s (bands at 105 k-points) to 37 s (bands at 1,440 k-points) on 16 vCPUs (AMD EPYC), summing to 2.3 min.", "BoltzTraP2, band interpolation and Boltzmann transport, 5 runs (12 atoms): from 3 s (5 bands, 48 irreducible k-points) to 24 s (6 bands, 1,440 irreducible k-points) on 4 vCPUs (AMD EPYC), summing to 40 s.", "Together these used 41 vCPU-minutes."]}}